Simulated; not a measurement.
{"formula": "InBF4", "space_group": "Pnma", "property": "electronic permittivity and Born charges", "method": {"name": "HSE06 perturbation theory, with the ions held, on the structure from r²SCAN", "program": "dft", "known_error": "In our tests of HSE06 on 19 crystals without moments, the electronic permittivity was typically 2% from the measured one, and at worst 35% too low."}, "notes": ["The indices and the reflectance, at normal incidence, hold well below the gap and above the vibrations, and the polarisability is by Clausius and Mossotti's relation. A single permittivity is a mean over directions, and the single index and the reflectance follow from the mean electronic permittivity. The principal indices are listed lowest first, and the birefringence is their spread.", "Tensors have x along a and y in the plane of a and b, and a Born tensor is that of the atom at its site's listed position, with a row for each direction of the field. An element's sites are numbered in the structure's order.", "The structure's stability wasn't tested in HSE06.", "The remaining notes are on the crystal's structure and ground state.", "The gap of a halide in r²SCAN is typically 25 to 35% too narrow, by our tests."], "structure": {"cell": {"a": 9.058, "b": 5.605, "c": 7.278}, "sites": [["In", "4c", 0.1839, 0.25, 0.1699], ["B", "4c", 0.0692, 0.25, 0.6847], ["F", "4c", 0.1858, 0.25, 0.5575], ["F", "4c", 0.4334, 0.25, 0.9038], ["F", "8d", 0.0818, 0.0457, 0.7971]], "relaxed_in": "r²SCAN", "starting_structure": "a measured one from the Crystallography Open Database"}, "values": {"electronic_permittivity": 2.41, "refractive_index": 1.55, "principal_refractive_indices": [1.55, 1.553, 1.553], "birefringence": 0.003, "reflectance_below_the_gap": 0.047, "electronic_polarisability_Å3_per_formula_unit": 7.05, "electronic_permittivity_tensor": [[2.41, 0, 0], [0, 2.41, 0], [0, 0, 2.4]], "born_charges_e": [{"site": "In", "mean": 1.75, "tensor": [[1.87, 0, 0.02], [0, 1.64, 0], [0.02, 0, 1.76]]}, {"site": "B", "mean": 2.5, "tensor": [[2.44, 0, 0.06], [0, 2.62, 0], [-0.06, 0, 2.45]]}, {"site": "F1", "mean": -1.06, "tensor": [[-0.98, 0, 0.37], [0, -0.87, 0], [0.36, 0, -1.32]]}, {"site": "F2", "mean": -0.99, "tensor": [[-1.38, 0, 0.43], [0, -0.71, 0], [0.39, 0, -0.89]]}, {"site": "F3", "mean": -1.1, "tensor": [[-0.97, 0.05, -0.01], [0.03, -1.34, 0.23], [0.03, 0.24, -1.0]]}]}, "ground_state": {"method": "r²SCAN", "program": "dft", "energy_above_hull_meV_per_atom": 0, "magnetic_order": "none"}, "notes_on_the_results": {"notes": ["The field's k-mesh was a little too coarse. So the response is corrected by two thirds of the change that r²SCAN shows from that mesh to a converged one, since HSE06's electronic permittivity changed by about that share in our tests. Uncorrected, its mean is 2.40."]}, "run_times": {"this_property": ["HSE06 single point (24 atoms, 8 k-points): 25 s on 16 vCPUs (AMD EPYC).", "HSE06 DFPT permittivity and Born charges with their ground state (24 atoms, 8 k-points): 6.3 min on 16 vCPUs (AMD EPYC).", "r²SCAN DFPT permittivity and Born charges with their ground state, 2 runs (24 atoms): 41 s (8 k-points) and 77 s (24 k-points, 96-point k-mesh for the field's response in a reduced basis) on 16 vCPUs (AMD EPYC).", "Together these used 2.3 vCPU-hours."]}}